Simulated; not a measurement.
{"material": "amorphous Be₀.₈Al₀.₂O₁.₁ on 4H-SiC", "family": "amorphous insulators on GaN and silicon carbide", "design": {"channel": "4H-SiC", "host": "Be", "guest": "Al", "share": 0.2, "nitrogen": 0}, "what": "one periodic stack of amorphous Be₀.₈Al₀.₂O₁.₁ and 4H-SiC(0001), with two interfaces", "formula": "Al12Be48C120H24O78Si120", "method": "Quenched from the melt with the learned potential PET-MAD, and partly relaxed in r²SCAN with the channel's inner planes held. The barriers use this stack's line-up, HSE06 edges for the channel, and dielectric-dependent PBE0 edges for the vibrating glass. The channel is two mirrored halves, whose backs are capped with hydrogen and face each other across a gap.", "check_against_measurements": {"summary": "Barriers for holes were compared with 18 photoemission values from three groups, mostly of simple oxides on GaN. A change of insulator within one group's values was 0.63 eV off, against 1.03 eV for predicting no change, but among the metal oxides alone it was hardly better than predicting no change. Barriers for electrons failed the same check (1.6 eV off, no better than no change), and oxynitrides, the interface's own dipole and the other properties are unchecked.", "properties": {"barrier for holes": {"bar": "missed, with an error in a change of 0.63 eV, where 0.5 was allowed and predicting no change gives 1.03", "least_change_taken_as_resolved": "0.65 eV"}}, "failed": {"barrier for electrons": "an error in a change of 1.63 eV, against a bar of 0.50 and 1.60 for predicting no change"}}, "known_limit": "Against 12 measured cases on GaN and SiC, ten of this method's conduction edges were within about 0.8 eV, as often high as low. MgO's was about 3 eV too low, and that of an oxide of Al and Ti 1.5 eV too high. So a change in the barrier for electrons between insulators was no better than predicting none.", "caveats": ["By our own rule, a cell is partly crystallised if its cations' strongest Bragg peak is over half a perfect crystal's. Glassy ones have 0.15 to 0.4 of it, and some lie between.", "The hybrid's gaps of these glasses can miss those of real films by about 2 eV either way. Silica's is 9.9 eV against a measured 8.9 (Afanas'ev and Stesmans, 2000), and MgO's barriers on GaN are 2.3 eV for holes and 0.1 for electrons, against a measured 1.2 and 2.8 (Supardan and colleagues, 2019)."], "quench_ps": 14.1, "partly_crystallised": false, "strongest_bragg_peak_of_the_cations": 0.146, "barriers_ev": {"electrons": 1.635, "holes": 3.228}, "r2scan_gap_at_one_k_point_ev": 2.611, "largest_force_left_ev_angstrom": 0.096, "structure_from_learned_potential": {"lattice_angstrom": [[9.228, 5.328, 0.0], [-9.228, 5.328, 0.0], [0.0, 0.0, 43.911]], "sites_fractional": [["Si", 0.0021, 0.5029, 0.6211], ["Si", 0.1652, 0.838, 0.6244], ["Si", 0.9982, 0.0021, 0.6234], ["Si", 0.1713, 0.3419, 0.6236], ["Si", 0.3394, 0.6709, 0.622], ["Si", 0.3343, 0.1665, 0.6264], ["Si", 0.4977, 0.5008, 0.6236], ["Si", 0.6676, 0.8362, 0.6218], ["Si", 0.4984, 0.9968, 0.6243], ["Si", 0.664, 0.3398, 0.6273], ["Si", 0.8369, 0.6745, 0.6237], ["Si", 0.8409, 0.1734, 0.6245], ["C", 0.1699, 0.6717, 0.6099], ["C", 0.334, 0.002, 0.6103], ["C", 0.1682, 0.1704, 0.6116], ["C", 0.3356, 0.5026, 0.6083], ["C", 0.5029, 0.8363, 0.6077], ["C", 0.4997, 0.3345, 0.6108], ["C", 0.6669, 0.6671, 0.6098], ["C", 0.8337, 0.0047, 0.6091], ["C", 0.6686, 0.1722, 0.6132], ["C", 0.8319, 0.5032, 0.6109], ["C", 0.0005, 0.8376, 0.6085], ["C", 0.0032, 0.3363, 0.6083], ["Si", 0.1676, 0.6681, 0.5666], ["Si", 0.3332, 0.0003, 0.5672], ["Si", 0.1672, 0.1672, 0.5675], ["Si", 0.3337, 0.5001, 0.5661], ["Si", 0.5004, 0.8339, 0.5658], ["Si", 0.5, 0.3331, 0.5673], ["Si", 0.6666, 0.6664, 0.5666], ["Si", 0.8334, 0.0012, 0.5664], ["Si", 0.6669, 0.1682, 0.5679], ["Si", 0.832, 0.5001, 0.5671], ["Si", 0.0001, 0.8341, 0.5663], ["Si", 0.0006, 0.3332, 0.5661], ["C", 0.1667, 0.5, 0.5525], ["C", 0.3333, 0.8333, 0.5525], ["C", 0.1667, 1.0, 0.5525], ["C", 0.3333, 0.3333, 0.5525], ["C", 0.5, 0.6667, 0.5525], ["C", 0.5, 0.1667, 0.5525], ["C", 0.6667, 0.5, 0.5525], ["C", 0.8333, 0.8333, 0.5525], ["C", 0.6667, 1.0, 0.5525], ["C", 0.8333, 0.3333, 0.5525], ["C", 0.0, 0.6667, 0.5525], ["C", 0.0, 0.1667, 0.5525], ["Si", 0.1667, 0.5, 0.5094], ["Si", 0.3333, 0.8333, 0.5094], ["Si", 0.1667, 1.0, 0.5094], ["Si", 0.3333, 0.3333, 0.5094], ["Si", 0.5, 0.6667, 0.5094], ["Si", 0.5, 0.1667, 0.5094], ["Si", 0.6667, 0.5, 0.5094], ["Si", 0.8333, 0.8333, 0.5094], ["Si", 0.6667, 1.0, 0.5094], ["Si", 0.8333, 0.3333, 0.5094], ["Si", 0.0, 0.6667, 0.5094], ["Si", 0.0, 0.1667, 0.5094], ["C", 0.1667, 0.6667, 0.495], ["C", 0.3333, 0.0, 0.495], ["C", 0.1667, 0.1667, 0.495], ["C", 0.3333, 0.5, 0.495], ["C", 0.5, 0.8333, 0.495], ["C", 0.5, 0.3333, 0.495], ["C", 0.6667, 0.6667, 0.495], ["C", 0.8333, 0.0, 0.495], ["C", 0.6667, 0.1667, 0.495], ["C", 0.8333, 0.5, 0.495], ["C", 0.0, 0.8333, 0.495], ["C", 0.0, 0.3333, 0.495], ["Si", 0.1667, 0.6667, 0.4521], ["Si", 0.3333, 0.0, 0.4521], ["Si", 0.1667, 0.1667, 0.4521], ["Si", 0.3333, 0.5, 0.4521], ["Si", 0.5, 0.8333, 0.4521], ["Si", 0.5, 0.3333, 0.4521], ["Si", 0.6667, 0.6667, 0.4521], ["Si", 0.8333, 0.0, 0.4521], ["Si", 0.6667, 0.1667, 0.4521], ["Si", 0.8333, 0.5, 0.4521], ["Si", 0.0, 0.8333, 0.4521], ["Si", 0.0, 0.3333, 0.4521], ["C", 1.0, 0.5, 0.4379], ["C", 0.1667, 0.8333, 0.4379], ["C", 0.0, 0.0, 0.4379], ["C", 0.1667, 0.3333, 0.4379], ["C", 0.3333, 0.6667, 0.4379], ["C", 0.3333, 0.1667, 0.4379], ["C", 0.5, 0.5, 0.4379], ["C", 0.6667, 0.8333, 0.4379], ["C", 0.5, 1.0, 0.4379], ["C", 0.6667, 0.3333, 0.4379], ["C", 0.8333, 0.6667, 0.4379], ["C", 0.8333, 0.1667, 0.4379], ["Si", 1.0, 0.5, 0.3947], ["Si", 0.1667, 0.8333, 0.3947], ["Si", 0.0, 0.0, 0.3947], ["Si", 0.1667, 0.3333, 0.3947], ["Si", 0.3333, 0.6667, 0.3947], ["Si", 0.3333, 0.1667, 0.3947], ["Si", 0.5, 0.5, 0.3947], ["Si", 0.6667, 0.8333, 0.3947], ["Si", 0.5, 1.0, 0.3947], ["Si", 0.6667, 0.3333, 0.3947], ["Si", 0.8333, 0.6667, 0.3947], ["Si", 0.8333, 0.1667, 0.3947], ["C", 0.1667, 0.6667, 0.3804], ["C", 0.3333, 0.0, 0.3804], ["C", 0.1667, 0.1667, 0.3804], ["C", 0.3333, 0.5, 0.3804], ["C", 0.5, 0.8333, 0.3804], ["C", 0.5, 0.3333, 0.3804], ["C", 0.6667, 0.6667, 0.3804], ["C", 0.8333, 0.0, 0.3804], ["C", 0.6667, 0.1667, 0.3804], ["C", 0.8333, 0.5, 0.3804], ["C", 0.0, 0.8333, 0.3804], ["C", 0.0, 0.3333, 0.3804], ["H", 0.1667, 0.6667, 0.356], ["H", 0.3333, 0.0, 0.356], ["H", 0.1667, 0.1667, 0.356], ["H", 0.3333, 0.5, 0.356], ["H", 0.5, 0.8333, 0.356], ["H", 0.5, 0.3333, 0.356], ["H", 0.6667, 0.6667, 0.356], ["H", 0.8333, 0.0, 0.356], ["H", 0.6667, 0.1667, 0.356], ["H", 0.8333, 0.5, 0.356], ["H", 0.0, 0.8333, 0.356], ["H", 0.0, 0.3333, 0.356], ["Si", 0.0008, 0.499, 0.0014], ["Si", 0.1689, 0.8313, 0.0001], ["Si", 0.0042, 0.0012, 0.0004], ["Si", 0.1635, 0.3351, 0.0005], ["Si", 0.3341, 0.6698, 0.9992], ["Si", 0.3349, 0.1627, 0.9983], ["Si", 0.5004, 0.5014, 0.9968], ["Si", 0.6695, 0.8431, 0.9984], ["Si", 0.5049, 0.0059, 0.0001], ["Si", 0.6705, 0.3412, 0.9999], ["Si", 0.8394, 0.6688, 0.9998], ["Si", 0.8349, 0.1715, 0.0024], ["C", 0.1669, 0.6657, 0.0147], ["C", 0.3356, 0.9999, 0.014], ["C", 0.1704, 0.1686, 0.0132], ["C", 0.3351, 0.5014, 0.0131], ["C", 0.5025, 0.8374, 0.014], ["C", 0.4994, 0.3338, 0.0125], ["C", 0.6692, 0.6709, 0.0113], ["C", 0.8375, 0.0033, 0.0143], ["C", 0.6683, 0.1726, 0.0151], ["C", 0.8357, 0.5036, 0.0151], ["C", 0.0024, 0.8347, 0.0146], ["C", 0.0005, 0.335, 0.0164], ["Si", 0.1668, 0.6665, 0.0574], ["Si", 0.3339, 0.0, 0.0571], ["Si", 0.1677, 0.167, 0.0569], ["Si", 0.334, 0.5003, 0.0566], ["Si", 0.5004, 0.834, 0.057], ["Si", 0.4994, 0.3332, 0.0565], ["Si", 0.6668, 0.6675, 0.0562], ["Si", 0.834, 0.0001, 0.0574], ["Si", 0.6667, 0.168, 0.0577], ["Si", 0.8337, 0.5007, 0.0577], ["Si", 0.0001, 0.8333, 0.0574], ["Si", 0.0002, 0.3338, 0.0583], ["C", 0.1667, 0.5, 0.0716], ["C", 0.3333, 0.8333, 0.0716], ["C", 0.1667, 1.0, 0.0716], ["C", 0.3333, 0.3333, 0.0716], ["C", 0.5, 0.6667, 0.0716], ["C", 0.5, 0.1667, 0.0716], ["C", 0.6667, 0.5, 0.0716], ["C", 0.8333, 0.8333, 0.0716], ["C", 0.6667, 1.0, 0.0716], ["C", 0.8333, 0.3333, 0.0716], ["C", 0.0, 0.6667, 0.0716], ["C", 0.0, 0.1667, 0.0716], ["Si", 0.1667, 0.5, 0.1147], ["Si", 0.3333, 0.8333, 0.1147], ["Si", 0.1667, 1.0, 0.1147], ["Si", 0.3333, 0.3333, 0.1147], ["Si", 0.5, 0.6667, 0.1147], ["Si", 0.5, 0.1667, 0.1147], ["Si", 0.6667, 0.5, 0.1147], ["Si", 0.8333, 0.8333, 0.1147], ["Si", 0.6667, 1.0, 0.1147], ["Si", 0.8333, 0.3333, 0.1147], ["Si", 0.0, 0.6667, 0.1147], ["Si", 0.0, 0.1667, 0.1147], ["C", 0.1667, 0.6667, 0.129], ["C", 0.3333, 0.0, 0.129], ["C", 0.1667, 0.1667, 0.129], ["C", 0.3333, 0.5, 0.129], ["C", 0.5, 0.8333, 0.129], ["C", 0.5, 0.3333, 0.129], ["C", 0.6667, 0.6667, 0.129], ["C", 0.8333, 0.0, 0.129], ["C", 0.6667, 0.1667, 0.129], ["C", 0.8333, 0.5, 0.129], ["C", 0.0, 0.8333, 0.129], ["C", 0.0, 0.3333, 0.129], ["Si", 0.1667, 0.6667, 0.172], ["Si", 0.3333, 0.0, 0.172], ["Si", 0.1667, 0.1667, 0.172], ["Si", 0.3333, 0.5, 0.172], ["Si", 0.5, 0.8333, 0.172], ["Si", 0.5, 0.3333, 0.172], ["Si", 0.6667, 0.6667, 0.172], ["Si", 0.8333, 0.0, 0.172], ["Si", 0.6667, 0.1667, 0.172], ["Si", 0.8333, 0.5, 0.172], ["Si", 0.0, 0.8333, 0.172], ["Si", 0.0, 0.3333, 0.172], ["C", 1.0, 0.5, 0.1862], ["C", 0.1667, 0.8333, 0.1862], ["C", 0.0, 0.0, 0.1862], ["C", 0.1667, 0.3333, 0.1862], ["C", 0.3333, 0.6667, 0.1862], ["C", 0.3333, 0.1667, 0.1862], ["C", 0.5, 0.5, 0.1862], ["C", 0.6667, 0.8333, 0.1862], ["C", 0.5, 1.0, 0.1862], ["C", 0.6667, 0.3333, 0.1862], ["C", 0.8333, 0.6667, 0.1862], ["C", 0.8333, 0.1667, 0.1862], ["Si", 1.0, 0.5, 0.2294], ["Si", 0.1667, 0.8333, 0.2294], ["Si", 0.0, 0.0, 0.2294], ["Si", 0.1667, 0.3333, 0.2294], ["Si", 0.3333, 0.6667, 0.2294], ["Si", 0.3333, 0.1667, 0.2294], ["Si", 0.5, 0.5, 0.2294], ["Si", 0.6667, 0.8333, 0.2294], ["Si", 0.5, 1.0, 0.2294], ["Si", 0.6667, 0.3333, 0.2294], ["Si", 0.8333, 0.6667, 0.2294], ["Si", 0.8333, 0.1667, 0.2294], ["C", 0.1667, 0.6667, 0.2437], ["C", 0.3333, 0.0, 0.2437], ["C", 0.1667, 0.1667, 0.2437], ["C", 0.3333, 0.5, 0.2437], ["C", 0.5, 0.8333, 0.2437], ["C", 0.5, 0.3333, 0.2437], ["C", 0.6667, 0.6667, 0.2437], ["C", 0.8333, 0.0, 0.2437], ["C", 0.6667, 0.1667, 0.2437], ["C", 0.8333, 0.5, 0.2437], ["C", 0.0, 0.8333, 0.2437], ["C", 0.0, 0.3333, 0.2437], ["H", 0.1667, 0.6667, 0.2681], ["H", 0.3333, 0.0, 0.2681], ["H", 0.1667, 0.1667, 0.2681], ["H", 0.3333, 0.5, 0.2681], ["H", 0.5, 0.8333, 0.2681], ["H", 0.5, 0.3333, 0.2681], ["H", 0.6667, 0.6667, 0.2681], ["H", 0.8333, 0.0, 0.2681], ["H", 0.6667, 0.1667, 0.2681], ["H", 0.8333, 0.5, 0.2681], ["H", 0.0, 0.8333, 0.2681], ["H", 0.0, 0.3333, 0.2681], ["Be", 0.2808, 0.0648, 0.6912], ["O", 0.2689, 0.2596, 0.8141], ["Be", 0.6864, 0.0403, 0.9501], ["O", 0.6684, 0.8324, 0.6595], ["O", 0.7634, 0.3871, 0.7239], ["O", 0.9436, 0.6964, 0.8129], ["Be", 0.3774, 0.7176, 0.7174], ["Al", 0.9807, 0.7169, 0.7738], ["O", 0.3484, 0.4574, 0.7711], ["Be", 0.7367, 0.7461, 0.7578], ["O", 0.3264, 0.1954, 0.7625], ["O", 0.522, 0.6954, 0.9195], ["O", 0.4899, 0.9573, 0.6599], ["O", 0.3535, 0.5585, 0.7094], ["Be", 0.6881, 0.3548, 0.8129], ["Be", 0.8181, 0.2471, 0.8221], ["O", 0.9996, 0.486, 0.6577], ["O", 0.8226, 0.9131, 0.7629], ["O", 0.2623, 0.7374, 0.7337], ["O", 0.6698, 0.7121, 0.8622], ["Be", 0.8883, 0.5479, 0.834], ["O", 0.8024, 0.8207, 0.9156], ["Be", 0.2034, 0.863, 0.9314], ["Al", 0.1006, 0.1419, 0.8823], ["Be", 0.5316, 0.5584, 0.9275], ["Be", 0.6849, 0.2896, 0.6957], ["Be", 0.8685, 0.1699, 0.8974], ["O", 0.6625, 0.1398, 0.6983], ["O", 0.7974, 0.2516, 0.8764], ["O", 0.8812, 0.1982, 0.6615], ["O", 0.0039, 0.4005, 0.7065], ["O", 0.968, 0.9831, 0.6599], ["O", 0.5114, 0.697, 0.8142], ["Be", 0.5071, 0.0873, 0.8315], ["O", 0.6964, 0.466, 0.8408], ["O", 0.1626, 0.3105, 0.8637], ["Be", 0.9549, 0.435, 0.7811], ["O", 0.572, 0.6673, 0.7561], ["O", 0.0728, 0.1589, 0.7644], ["Be", 0.668, 0.8353, 0.9267], ["Al", 0.6409, 0.3749, 0.924], ["O", 0.0198, 0.9931, 0.9624], ["Al", 0.9391, 0.83, 0.9389], ["O", 0.9123, 0.0692, 0.876], ["O", 0.9788, 0.4735, 0.964], ["O", 0.8983, 0.1564, 0.8171], ["Be", 0.4072, 0.6285, 0.8407], ["O", 0.6914, 0.3775, 0.9629], ["Al", 0.4435, 0.5128, 0.7355], ["O", 0.1911, 0.0631, 0.8639], ["Be", 0.0029, 0.7421, 0.6784], ["Be", 0.9995, 0.0064, 0.6944], ["O", 0.3703, 0.6706, 0.6587], ["Be", 0.3398, 0.52, 0.6746], ["O", 0.9469, 0.8242, 0.8634], ["Be", 0.9473, 0.8319, 0.8285], ["O", 0.4154, 0.4889, 0.8542], ["Be", 0.4441, 0.0676, 0.9377], ["O", 0.3423, 0.1639, 0.663], ["Be", 0.8644, 0.5082, 0.9492], ["O", 0.8725, 0.4143, 0.8107], ["Be", 0.0998, 0.6418, 0.7328], ["O", 0.0858, 0.8803, 0.9143], ["Be", 0.8283, 0.9554, 0.7295], ["Be", 0.6632, 0.7725, 0.8311], ["O", 0.1289, 0.8762, 0.7541], ["O", 0.5035, 0.4986, 0.9599], ["O", 0.9854, 0.5424, 0.8622], ["O", 0.1489, 0.0652, 0.7087], ["Al", 0.2272, 0.0813, 0.8248], ["O", 0.3309, 0.6763, 0.9632], ["Be", 0.5017, 0.9964, 0.6976], ["Al", 0.1609, 0.0582, 0.7486], ["Be", 0.9687, 0.3189, 0.951], ["O", 0.2015, 0.8211, 0.8658], ["O", 0.0159, 0.5767, 0.7627], ["Be", 0.3471, 0.9202, 0.8813], ["Be", 0.0999, 0.8824, 0.8775], ["O", 0.0574, 0.9753, 0.8069], ["Be", 0.8646, 0.0463, 0.8431], ["O", 0.8623, 0.6653, 0.9615], ["O", 0.8475, 0.6986, 0.6614], ["Be", 0.1496, 0.3237, 0.9293], ["O", 0.4904, 0.014, 0.8631], ["Be", 0.8007, 0.1356, 0.6929], ["O", 0.5113, 0.8528, 0.7066], ["Be", 0.5151, 0.8235, 0.6722], ["Be", 0.3728, 0.6299, 0.9352], ["Be", 0.4482, 0.2116, 0.7843], ["O", 0.9277, 0.306, 0.7607], ["O", 0.3512, 0.9336, 0.9163], ["O", 0.2733, 0.4831, 0.9183], ["Be", 0.8094, 0.8274, 0.6732], ["O", 0.5494, 0.1939, 0.9147], ["Be", 0.2842, 0.346, 0.8412], ["Al", 0.6808, 0.4579, 0.7475], ["O", 0.8543, 0.8648, 0.7067], ["Al", 0.2625, 0.4803, 0.8801], ["O", 0.1437, 0.8368, 0.6609], ["O", 0.1234, 0.3241, 0.9646], ["O", 0.5312, 0.0312, 0.9629], ["Al", 0.6019, 0.5244, 0.8645], ["O", 0.3249, 0.1364, 0.9604], ["O", 0.7001, 0.0329, 0.9139], ["O", 0.9925, 0.2957, 0.9166], ["Be", 0.2659, 0.291, 0.7794], ["O", 0.8939, 0.1125, 0.7177], ["O", 0.65, 0.3597, 0.6663], ["Be", 0.9795, 0.2112, 0.7458], ["O", 0.8285, 0.1778, 0.9651], ["O", 0.1622, 0.8234, 0.9638], ["O", 0.5744, 0.4738, 0.9037], ["Al", 0.9289, 0.0315, 0.7933], ["Be", 0.4726, 0.6097, 0.7843], ["O", 0.4793, 0.4899, 0.6616], ["O", 0.548, 0.4428, 0.7184], ["O", 0.6815, 0.8859, 0.9619], ["Be", 0.8156, 0.8054, 0.8808], ["Be", 0.1459, 0.6611, 0.8607], ["O", 0.2747, 0.6199, 0.8568], ["Be", 0.0264, 0.3536, 0.6733], ["O", 0.3888, 0.0933, 0.8114], ["O", 0.17, 0.1901, 0.9187], ["O", 0.0126, 0.6558, 0.7053], ["Be", 0.1762, 0.1013, 0.9449], ["O", 0.3618, 0.0057, 0.7112], ["Be", 0.5515, 0.4233, 0.6822], ["O", 0.6556, 0.193, 0.8202], ["O", 0.8276, 0.4684, 0.9144], ["Be", 0.9928, 0.522, 0.6902], ["Be", 0.2639, 0.8825, 0.7332], ["O", 0.6017, 0.3523, 0.7809], ["O", 0.8025, 0.6455, 0.7572], ["Be", 0.8925, 0.3646, 0.7321], ["Al", 0.6256, 0.1177, 0.8904], ["O", 0.18, 0.3775, 0.661], ["Be", 0.8852, 0.4221, 0.8858], ["O", 0.8101, 0.9006, 0.8231]]}, "structure_after_r2scan": {"lattice_angstrom": [[9.228, 5.328, 0.0], [-9.228, 5.328, 0.0], [0.0, 0.0, 43.911]], "sites_fractional": [["Si", 0.999, 0.4997, 0.6214], ["Si", 0.1632, 0.8358, 0.6249], ["Si", 0.9952, 0.9988, 0.6239], ["Si", 0.1683, 0.3387, 0.6237], ["Si", 0.3367, 0.6675, 0.6223], ["Si", 0.3325, 0.1637, 0.6269], ["Si", 0.4952, 0.4972, 0.6238], ["Si", 0.6656, 0.8332, 0.6221], ["Si", 0.4962, 0.9931, 0.6246], ["Si", 0.6614, 0.3351, 0.627], ["Si", 0.8348, 0.6707, 0.6236], ["Si", 0.8382, 0.1704, 0.6244], ["C", 0.1674, 0.669, 0.6104], ["C", 0.3324, 0.9995, 0.6107], ["C", 0.1661, 0.1674, 0.612], ["C", 0.3333, 0.4998, 0.6084], ["C", 0.5007, 0.8333, 0.608], ["C", 0.4975, 0.3315, 0.6108], ["C", 0.6648, 0.6644, 0.61], ["C", 0.8317, 0.0021, 0.6092], ["C", 0.6661, 0.1684, 0.6131], ["C", 0.8297, 0.5, 0.6108], ["C", 0.9988, 0.8352, 0.6087], ["C", 0.0008, 0.3339, 0.6084], ["Si", 0.1673, 0.6677, 0.5669], ["Si", 0.3329, 0.9998, 0.5674], ["Si", 0.1667, 0.1666, 0.5676], ["Si", 0.3333, 0.4997, 0.5661], ["Si", 0.5001, 0.8333, 0.566], ["Si", 0.4995, 0.3325, 0.5674], ["Si", 0.6662, 0.6658, 0.5667], ["Si", 0.833, 0.0006, 0.5665], ["Si", 0.6664, 0.1673, 0.5679], ["Si", 0.8317, 0.4996, 0.5671], ["Si", 1.0, 0.8338, 0.5665], ["Si", 0.0003, 0.3328, 0.5662], ["C", 0.1667, 0.5, 0.5525], ["C", 0.3333, 0.8333, 0.5525], ["C", 0.1667, 1.0, 0.5525], ["C", 0.3333, 0.3333, 0.5525], ["C", 0.5, 0.6667, 0.5525], ["C", 0.5, 0.1667, 0.5525], ["C", 0.6667, 0.5, 0.5525], ["C", 0.8333, 0.8333, 0.5525], ["C", 0.6667, 1.0, 0.5525], ["C", 0.8333, 0.3333, 0.5525], ["C", 0.0, 0.6667, 0.5525], ["C", 0.0, 0.1667, 0.5525], ["Si", 0.1667, 0.5, 0.5094], ["Si", 0.3333, 0.8333, 0.5094], ["Si", 0.1667, 1.0, 0.5094], ["Si", 0.3333, 0.3333, 0.5094], ["Si", 0.5, 0.6667, 0.5094], ["Si", 0.5, 0.1667, 0.5094], ["Si", 0.6667, 0.5, 0.5094], ["Si", 0.8333, 0.8333, 0.5094], ["Si", 0.6667, 1.0, 0.5094], ["Si", 0.8333, 0.3333, 0.5094], ["Si", 0.0, 0.6667, 0.5094], ["Si", 0.0, 0.1667, 0.5094], ["C", 0.1667, 0.6667, 0.495], ["C", 0.3333, 0.0, 0.495], ["C", 0.1667, 0.1667, 0.495], ["C", 0.3333, 0.5, 0.495], ["C", 0.5, 0.8333, 0.495], ["C", 0.5, 0.3333, 0.495], ["C", 0.6667, 0.6667, 0.495], ["C", 0.8333, 0.0, 0.495], ["C", 0.6667, 0.1667, 0.495], ["C", 0.8333, 0.5, 0.495], ["C", 0.0, 0.8333, 0.495], ["C", 0.0, 0.3333, 0.495], ["Si", 0.1667, 0.6667, 0.4521], ["Si", 0.3333, 0.0, 0.4521], ["Si", 0.1667, 0.1667, 0.4521], ["Si", 0.3333, 0.5, 0.4521], ["Si", 0.5, 0.8333, 0.4521], ["Si", 0.5, 0.3333, 0.4521], ["Si", 0.6667, 0.6667, 0.4521], ["Si", 0.8333, 0.0, 0.4521], ["Si", 0.6667, 0.1667, 0.4521], ["Si", 0.8333, 0.5, 0.4521], ["Si", 0.0, 0.8333, 0.4521], ["Si", 0.0, 0.3333, 0.4521], ["C", 1.0, 0.5, 0.4379], ["C", 0.1667, 0.8333, 0.4379], ["C", 0.0, 0.0, 0.4379], ["C", 0.1667, 0.3333, 0.4379], ["C", 0.3333, 0.6667, 0.4379], ["C", 0.3333, 0.1667, 0.4379], ["C", 0.5, 0.5, 0.4379], ["C", 0.6667, 0.8333, 0.4379], ["C", 0.5, 1.0, 0.4379], ["C", 0.6667, 0.3333, 0.4379], ["C", 0.8333, 0.6667, 0.4379], ["C", 0.8333, 0.1667, 0.4379], ["Si", 1.0, 0.5, 0.3947], ["Si", 0.1667, 0.8333, 0.3947], ["Si", 0.0, 0.0, 0.3947], ["Si", 0.1667, 0.3333, 0.3947], ["Si", 0.3333, 0.6667, 0.3947], ["Si", 0.3333, 0.1667, 0.3947], ["Si", 0.5, 0.5, 0.3947], ["Si", 0.6667, 0.8333, 0.3947], ["Si", 0.5, 1.0, 0.3947], ["Si", 0.6667, 0.3333, 0.3947], ["Si", 0.8333, 0.6667, 0.3947], ["Si", 0.8333, 0.1667, 0.3947], ["C", 0.1667, 0.6667, 0.3804], ["C", 0.3333, 0.0, 0.3804], ["C", 0.1667, 0.1667, 0.3804], ["C", 0.3333, 0.5, 0.3804], ["C", 0.5, 0.8333, 0.3804], ["C", 0.5, 0.3333, 0.3804], ["C", 0.6667, 0.6667, 0.3804], ["C", 0.8333, 0.0, 0.3804], ["C", 0.6667, 0.1667, 0.3804], ["C", 0.8333, 0.5, 0.3804], ["C", 0.0, 0.8333, 0.3804], ["C", 0.0, 0.3333, 0.3804], ["H", 0.1667, 0.6667, 0.356], ["H", 0.3333, 0.0, 0.356], ["H", 0.1667, 0.1667, 0.356], ["H", 0.3333, 0.5, 0.356], ["H", 0.5, 0.8333, 0.356], ["H", 0.5, 0.3333, 0.356], ["H", 0.6667, 0.6667, 0.356], ["H", 0.8333, 0.0, 0.356], ["H", 0.6667, 0.1667, 0.356], ["H", 0.8333, 0.5, 0.356], ["H", 0.0, 0.8333, 0.356], ["H", 0.0, 0.3333, 0.356], ["Si", 0.9994, 0.4958, 0.0012], ["Si", 0.1682, 0.83, 0.0002], ["Si", 0.0022, 0.9974, 0.0007], ["Si", 0.1615, 0.3314, 0.0006], ["Si", 0.3326, 0.6661, 0.999], ["Si", 0.3327, 0.1624, 0.9992], ["Si", 0.4983, 0.4973, 0.9974], ["Si", 0.6683, 0.8387, 0.9987], ["Si", 0.5036, 0.0022, 0.9999], ["Si", 0.668, 0.3368, 0.0002], ["Si", 0.838, 0.6645, 0.0], ["Si", 0.8332, 0.1676, 0.0024], ["C", 0.166, 0.6636, 0.0144], ["C", 0.3352, 0.9984, 0.0139], ["C", 0.1674, 0.1659, 0.0139], ["C", 0.3331, 0.4983, 0.0131], ["C", 0.501, 0.8339, 0.0138], ["C", 0.4989, 0.3319, 0.0132], ["C", 0.6683, 0.6677, 0.0114], ["C", 0.8357, 0.0, 0.0143], ["C", 0.6667, 0.1692, 0.0149], ["C", 0.8342, 0.4997, 0.0151], ["C", 0.0011, 0.8316, 0.0147], ["C", 0.999, 0.3322, 0.0162], ["Si", 0.1665, 0.6659, 0.0572], ["Si", 0.334, 0.9996, 0.057], ["Si", 0.1669, 0.1666, 0.0571], ["Si", 0.3334, 0.4995, 0.0566], ["Si", 0.5, 0.8333, 0.0569], ["Si", 0.4994, 0.3328, 0.0567], ["Si", 0.6667, 0.667, 0.0562], ["Si", 0.8338, 0.9997, 0.0574], ["Si", 0.6663, 0.1674, 0.0576], ["Si", 0.8335, 0.5, 0.0577], ["Si", 0.9999, 0.8327, 0.0574], ["Si", 0.9999, 0.3334, 0.0582], ["C", 0.1667, 0.5, 0.0716], ["C", 0.3333, 0.8333, 0.0716], ["C", 0.1667, 1.0, 0.0716], ["C", 0.3333, 0.3333, 0.0716], ["C", 0.5, 0.6667, 0.0716], ["C", 0.5, 0.1667, 0.0716], ["C", 0.6667, 0.5, 0.0716], ["C", 0.8333, 0.8333, 0.0716], ["C", 0.6667, 1.0, 0.0716], ["C", 0.8333, 0.3333, 0.0716], ["C", 0.0, 0.6667, 0.0716], ["C", 0.0, 0.1667, 0.0716], ["Si", 0.1667, 0.5, 0.1147], ["Si", 0.3333, 0.8333, 0.1147], ["Si", 0.1667, 1.0, 0.1147], ["Si", 0.3333, 0.3333, 0.1147], ["Si", 0.5, 0.6667, 0.1147], ["Si", 0.5, 0.1667, 0.1147], ["Si", 0.6667, 0.5, 0.1147], ["Si", 0.8333, 0.8333, 0.1147], ["Si", 0.6667, 1.0, 0.1147], ["Si", 0.8333, 0.3333, 0.1147], ["Si", 0.0, 0.6667, 0.1147], ["Si", 0.0, 0.1667, 0.1147], ["C", 0.1667, 0.6667, 0.129], ["C", 0.3333, 0.0, 0.129], ["C", 0.1667, 0.1667, 0.129], ["C", 0.3333, 0.5, 0.129], ["C", 0.5, 0.8333, 0.129], ["C", 0.5, 0.3333, 0.129], ["C", 0.6667, 0.6667, 0.129], ["C", 0.8333, 0.0, 0.129], ["C", 0.6667, 0.1667, 0.129], ["C", 0.8333, 0.5, 0.129], ["C", 0.0, 0.8333, 0.129], ["C", 0.0, 0.3333, 0.129], ["Si", 0.1667, 0.6667, 0.172], ["Si", 0.3333, 0.0, 0.172], ["Si", 0.1667, 0.1667, 0.172], ["Si", 0.3333, 0.5, 0.172], ["Si", 0.5, 0.8333, 0.172], ["Si", 0.5, 0.3333, 0.172], ["Si", 0.6667, 0.6667, 0.172], ["Si", 0.8333, 0.0, 0.172], ["Si", 0.6667, 0.1667, 0.172], ["Si", 0.8333, 0.5, 0.172], ["Si", 0.0, 0.8333, 0.172], ["Si", 0.0, 0.3333, 0.172], ["C", 1.0, 0.5, 0.1862], ["C", 0.1667, 0.8333, 0.1862], ["C", 0.0, 0.0, 0.1862], ["C", 0.1667, 0.3333, 0.1862], ["C", 0.3333, 0.6667, 0.1862], ["C", 0.3333, 0.1667, 0.1862], ["C", 0.5, 0.5, 0.1862], ["C", 0.6667, 0.8333, 0.1862], ["C", 0.5, 1.0, 0.1862], ["C", 0.6667, 0.3333, 0.1862], ["C", 0.8333, 0.6667, 0.1862], ["C", 0.8333, 0.1667, 0.1862], ["Si", 1.0, 0.5, 0.2294], ["Si", 0.1667, 0.8333, 0.2294], ["Si", 0.0, 0.0, 0.2294], ["Si", 0.1667, 0.3333, 0.2294], ["Si", 0.3333, 0.6667, 0.2294], ["Si", 0.3333, 0.1667, 0.2294], ["Si", 0.5, 0.5, 0.2294], ["Si", 0.6667, 0.8333, 0.2294], ["Si", 0.5, 1.0, 0.2294], ["Si", 0.6667, 0.3333, 0.2294], ["Si", 0.8333, 0.6667, 0.2294], ["Si", 0.8333, 0.1667, 0.2294], ["C", 0.1667, 0.6667, 0.2437], ["C", 0.3333, 0.0, 0.2437], ["C", 0.1667, 0.1667, 0.2437], ["C", 0.3333, 0.5, 0.2437], ["C", 0.5, 0.8333, 0.2437], ["C", 0.5, 0.3333, 0.2437], ["C", 0.6667, 0.6667, 0.2437], ["C", 0.8333, 0.0, 0.2437], ["C", 0.6667, 0.1667, 0.2437], ["C", 0.8333, 0.5, 0.2437], ["C", 0.0, 0.8333, 0.2437], ["C", 0.0, 0.3333, 0.2437], ["H", 0.1667, 0.6667, 0.2681], ["H", 0.3333, 0.0, 0.2681], ["H", 0.1667, 0.1667, 0.2681], ["H", 0.3333, 0.5, 0.2681], ["H", 0.5, 0.8333, 0.2681], ["H", 0.5, 0.3333, 0.2681], ["H", 0.6667, 0.6667, 0.2681], ["H", 0.8333, 0.0, 0.2681], ["H", 0.6667, 0.1667, 0.2681], ["H", 0.8333, 0.5, 0.2681], ["H", 0.0, 0.8333, 0.2681], ["H", 0.0, 0.3333, 0.2681], ["Be", 0.2714, 0.0487, 0.6906], ["O", 0.2653, 0.2426, 0.8142], ["Be", 0.6902, 0.0329, 0.9491], ["O", 0.6649, 0.8274, 0.6599], ["O", 0.7566, 0.3758, 0.7234], ["O", 0.9357, 0.6791, 0.8125], ["Be", 0.3705, 0.7042, 0.7176], ["Al", 0.9707, 0.6975, 0.7732], ["O", 0.3404, 0.4398, 0.771], ["Be", 0.7276, 0.7304, 0.7575], ["O", 0.3178, 0.1771, 0.7625], ["O", 0.5192, 0.6783, 0.9199], ["O", 0.4863, 0.9513, 0.6603], ["O", 0.3454, 0.5457, 0.7095], ["Be", 0.6811, 0.3363, 0.8127], ["Be", 0.8111, 0.2316, 0.8272], ["O", 0.9909, 0.4788, 0.658], ["O", 0.8112, 0.8979, 0.763], ["O", 0.2535, 0.7202, 0.7342], ["O", 0.6639, 0.6918, 0.8628], ["Be", 0.8813, 0.5319, 0.8337], ["O", 0.8015, 0.8026, 0.9163], ["Be", 0.2024, 0.8519, 0.9311], ["Al", 0.0964, 0.1249, 0.8823], ["Be", 0.5207, 0.5366, 0.9276], ["Be", 0.6771, 0.2772, 0.6954], ["Be", 0.8666, 0.1568, 0.8974], ["O", 0.6576, 0.1282, 0.6994], ["O", 0.7997, 0.2408, 0.8721], ["O", 0.8765, 0.1939, 0.6617], ["O", 0.9987, 0.395, 0.707], ["O", 0.9614, 0.9771, 0.6604], ["O", 0.5065, 0.6755, 0.8143], ["Be", 0.499, 0.0664, 0.8303], ["O", 0.688, 0.447, 0.8408], ["O", 0.1542, 0.2927, 0.8632], ["Be", 0.9421, 0.4124, 0.7814], ["O", 0.5627, 0.6506, 0.7555], ["O", 0.0622, 0.1403, 0.7645], ["Be", 0.6662, 0.8048, 0.9294], ["Al", 0.6342, 0.3561, 0.9241], ["O", 0.0164, 0.9863, 0.9625], ["Al", 0.9446, 0.8218, 0.9394], ["O", 0.9083, 0.0526, 0.8767], ["O", 0.9754, 0.4664, 0.9638], ["O", 0.888, 0.1371, 0.8184], ["Be", 0.4007, 0.6082, 0.8404], ["O", 0.6867, 0.3683, 0.9628], ["Al", 0.4332, 0.4956, 0.7351], ["O", 0.1876, 0.0478, 0.8637], ["Be", 0.9999, 0.7373, 0.6787], ["Be", 0.9904, 0.9997, 0.6949], ["O", 0.3672, 0.6648, 0.659], ["Be", 0.3345, 0.5123, 0.6744], ["O", 0.9413, 0.8062, 0.8633], ["Be", 0.9401, 0.8145, 0.8283], ["O", 0.4074, 0.4698, 0.8548], ["Be", 0.4547, 0.0437, 0.9345], ["O", 0.3417, 0.1609, 0.6639], ["Be", 0.8589, 0.4973, 0.9488], ["O", 0.8657, 0.3969, 0.8116], ["Be", 0.0913, 0.6205, 0.7324], ["O", 0.0829, 0.8611, 0.9133], ["Be", 0.8177, 0.9395, 0.7295], ["Be", 0.657, 0.7514, 0.8315], ["O", 0.1195, 0.8592, 0.7542], ["O", 0.4978, 0.49, 0.9607], ["O", 0.9809, 0.5311, 0.862], ["O", 0.1402, 0.0502, 0.7087], ["Al", 0.2205, 0.0626, 0.8244], ["O", 0.3289, 0.6688, 0.9628], ["Be", 0.4946, 0.9849, 0.6981], ["Al", 0.1521, 0.0412, 0.7485], ["Be", 0.9648, 0.3124, 0.9508], ["O", 0.1986, 0.8065, 0.8645], ["O", 0.0034, 0.5546, 0.7622], ["Be", 0.3444, 0.9012, 0.8801], ["Be", 0.0953, 0.8648, 0.877], ["O", 0.0487, 0.9595, 0.8074], ["Be", 0.8567, 0.0262, 0.8439], ["O", 0.8625, 0.6574, 0.9619], ["O", 0.8454, 0.6923, 0.6614], ["Be", 0.1431, 0.3139, 0.9291], ["O", 0.4874, 0.9955, 0.8621], ["Be", 0.795, 0.124, 0.6925], ["O", 0.5041, 0.8411, 0.7069], ["Be", 0.5103, 0.8159, 0.6723], ["Be", 0.3691, 0.6186, 0.9352], ["Be", 0.441, 0.1911, 0.7836], ["O", 0.9143, 0.285, 0.7604], ["O", 0.3489, 0.9116, 0.9153], ["O", 0.2684, 0.4724, 0.9179], ["Be", 0.8038, 0.8176, 0.6732], ["O", 0.5463, 0.1774, 0.9126], ["Be", 0.2772, 0.3268, 0.8414], ["Al", 0.6699, 0.4407, 0.7471], ["O", 0.8461, 0.8499, 0.707], ["Al", 0.2523, 0.4624, 0.8797], ["O", 0.1418, 0.8374, 0.6616], ["O", 0.1201, 0.3159, 0.9645], ["O", 0.5321, 0.0219, 0.9625], ["Al", 0.5933, 0.5039, 0.8647], ["O", 0.3178, 0.1439, 0.962], ["O", 0.7048, 0.038, 0.913], ["O", 0.9872, 0.2892, 0.9161], ["Be", 0.2627, 0.275, 0.7797], ["O", 0.8896, 0.0975, 0.7168], ["O", 0.6434, 0.3477, 0.6661], ["Be", 0.9696, 0.1927, 0.7459], ["O", 0.8272, 0.1708, 0.9649], ["O", 0.1621, 0.8241, 0.9638], ["O", 0.5652, 0.4531, 0.904], ["Al", 0.9193, 0.0151, 0.7938], ["Be", 0.4649, 0.5923, 0.7839], ["O", 0.4719, 0.4801, 0.6617], ["O", 0.5344, 0.4215, 0.7182], ["O", 0.6812, 0.8768, 0.9617], ["Be", 0.8103, 0.7839, 0.8814], ["Be", 0.1417, 0.6465, 0.8595], ["O", 0.2679, 0.6023, 0.856], ["Be", 0.0212, 0.3496, 0.6733], ["O", 0.3802, 0.0716, 0.8105], ["O", 0.162, 0.1794, 0.9186], ["O", 0.0073, 0.648, 0.7055], ["Be", 0.1728, 0.106, 0.9471], ["O", 0.3522, 0.9899, 0.7114], ["Be", 0.5333, 0.3997, 0.6815], ["O", 0.6474, 0.1763, 0.8206], ["O", 0.8202, 0.4488, 0.914], ["Be", 0.9767, 0.5106, 0.6904], ["Be", 0.2527, 0.8641, 0.7329], ["O", 0.5943, 0.3326, 0.7805], ["O", 0.7915, 0.6279, 0.7574], ["Be", 0.8847, 0.3528, 0.7324], ["Al", 0.6277, 0.1096, 0.8874], ["O", 0.1744, 0.3731, 0.6611], ["Be", 0.8823, 0.4095, 0.885], ["O", 0.8022, 0.8812, 0.8237]]}, "definitions": "The barrier for holes is the channel's valence edge less the insulator's, and that for electrons is the insulator's conduction edge less the channel's. By our own rule, the glass's valence edge passes over one filled level for every 20 anions, which in oxides usually puts it 0.2 to 0.7 eV under the highest, and with nitrogen can put it further. Its conduction edge passes over up to as many empty levels that are spread over fewer than ten atoms.", "run_times": ["r²SCAN and HSE06 on the channel's crystal (8 atoms): 8 s on 16 vCPUs (Intel Xeon).", "melt, quench and vibrations of the glass with PET-MAD, 6 runs (147 atoms): 2,526 to 6,368 s each on 4 vCPUs (AMD EPYC).", "r²SCAN relaxation of the glass in the DFT code, 6 runs (147 atoms): 114 to 233 s each on 16 vCPUs (AMD EPYC).", "levels of the glass in the DFT code, once with HSE06 and twice with dielectric-dependent PBE0, 6 runs (147 atoms): 139 to 283 s each on 16 vCPUs (AMD EPYC, Intel Xeon).", "melt and quench of the insulator on the channel with PET-MAD, 10 runs (306 atoms): 818 to 2,389 s each on 16 vCPUs (AMD EPYC, Intel Xeon).", "r²SCAN relaxation of the stack in the DFT code, 10 runs (402 atoms): 170 to 422 s each on 16 vCPUs (AMD EPYC, Intel Xeon)."]}